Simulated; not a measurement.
{"formula": "Sc2Po3", "space_group": "C2/m", "property": "optical response and colour of a metal", "method": {"name": "r²SCAN+rVV10", "program": "dft", "known_error": "In our tests on 21 metals, its reflectance near 633 nm missed the measured one by 4 percentage points in the median, but by 19 to 28 in copper, TiN and AuAl₂, and in an earlier test by 38 in VN."}, "notes": ["The spectrum is that of independent particles, without local fields or spin–orbit coupling. The free electrons' damping isn't calculated, but taken as 0.1 eV. The transitions between bands are smeared by 0.1 eV, and their lifetimes, which would smooth peaks and dips, are left out.", "A reflectance is a flat surface's at normal incidence, and the colour is that of its mirror reflection in daylight. They and ε are means over polarisations. The film is free-standing and has that mean ε, and the sunlight is AM1.5G. The sphere is far smaller than the wavelength, and a value for a range is a mean over photon energy.", "The remaining notes are on the crystal's structure and ground state.", "Nearly all the compounds of Po from which the hull is built are copies of like elements' compounds, so a missing competing phase is likelier than usual."], "caution": "Some of these results are doubtful; see the notes after them.", "values": {"unscreened_plasma_energy_of_free_electrons_eV": null, "polarisation_of_plasmon_and_onset": "none, as they are those of the mean ε", "lowest_plasmon_eV": null, "interband_onset_eV": 0.87, "reflectance_percent": {"450 nm": 38, "550 nm": 41, "633 nm": 47, "650 nm": 48}, "permittivity_at_633_nm": {"ε1": 8.5, "ε2": 18}, "interband_ε2": {"0.5 eV": 0.01, "0.75 eV": 0.12, "1 eV": 2.7, "1.25 eV": 5.9, "1.5 eV": 9.9, "2 eV": 17, "3 eV": 10, "5 eV": 7.8}, "colour_CIELAB": {"L*": 71, "a*": 3, "b*": 5, "C*": 6}, "sunlight_absorbed_by_an_opaque_piece_percent": 58, "daylight_through_a_10_nm_film_percent": 32, "width_of_hyperbolic_range_eV": 0.0, "absorption_of_a_small_sphere_in_water_um2_per_um3": {"400 to 700 nm": 13, "700 to 1350 nm": 1.9}, "mean_interband_ε2_from_800_to_2500_nm": 3.6}, "structure": {"cell": {"a": 7.293, "b": 12.627, "c": 7.343, "beta": 109.58}, "sites": [["Sc", "2a", 0, 0, 0], ["Sc", "2d", 0, 0.5, 0.5], ["Sc", "4g", 0, 0.3371, 0], ["Po", "4i", 0.2424, 0, 0.7402], ["Po", "8j", 0.249, 0.3318, 0.7459]], "relaxed_in": "r²SCAN+rVV10", "starting_structure": "a guess, made by putting other elements into another crystal's structure, with its cell estimated from like compounds, by learned potentials and a fit to DFT's volumes"}, "ground_state": {"method": "r²SCAN+rVV10", "program": "dft", "energy_above_hull_meV_per_atom": 0, "magnetic_order": "none"}, "notes_on_the_results": {"notes": ["In this method it is a semimetal, whose few free carriers depend on how the Fermi level is smeared. Their plasma energy comes out about 0.4 eV, which is too rough to count as a value, and the plasmon gets none either.", "Up to 8 eV, the mean ε₂ of the transitions between bands has local peaks of 20 at 1.8 eV and 6.8 at 6.8 eV. It first reaches 1 at 0.87 eV.", "At 633 nm, depending on the polarisation, the reflectance runs from 42 to 50%, a contrast of 8 points.", "The absorption of a small sphere of it in water has no strong, clear peak between 0.5 and 5 eV, but rises to 54 μm² per μm³ by 5 eV. The sphere's plasmon needs ε₁ near −3.5 and a small ε₂.", "From 5.00 eV to 5.48 eV, ε₁ is negative for one polarisation and positive for another, and that is the widest of several such stretches. But to count as hyperbolic it has to be larger in size than ε₂ in both, and no such range is 0.05 eV wide. Within that stretch it comes nearest at 5.17 eV, where ε is −0.53 + 7.3i at 17° from a and 0.57 + 7.8i along b.", "The remaining notes are on the crystal's structure and ground state.", "The ground state's bands, in r²SCAN+rVV10, touch or overlap only slightly, and that functional can close a real gap.", "Spin–orbit coupling takes the ground state's density of states at the Fermi level from 0.02 to 0.17 per eV per atom."]}, "run_times": {"this_property": ["r²SCAN+rVV10 single point with independent-particle optics (10 atoms, 192 k-points, 106 empty bands, k·p interpolation between the k-points): 41 min on 16 vCPUs (Intel Xeon)."]}}